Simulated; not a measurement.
{"formula": "La2Ta3O8S2", "space_group": "Pnnm", "property": "point defect", "of": {"defect": "La vacancy", "site": ["La", "4g", 0.2055, 0.3353, 0]}, "method": {"name": "DD-RSH-CAM supercell at one k-point, with the atoms held where r²SCAN left them after a search in PBEsol, and corrected for its size", "program": "VASP 6.6.1, with our DFT code for the band gap and the permittivities, and pydefect 0.10.1 for the correction"}, "notes": ["The remaining notes are on the crystal's structure and ground state.", "The gap in r²SCAN is typically 20 to 30% too narrow, by our tests."], "caution": "Some of these results are doubtful; see the notes after them.", "structure": {"cell": {"a": 9.893, "b": 11.83, "c": 7.657}, "sites": [["La", "4g", 0.2055, 0.3353, 0], ["La", "4g", 0.2713, 0.8449, 0], ["Ta", "4e", 0, 0, 0.287], ["Ta", "8h", 0.1365, 0.5809, 0.2502], ["O", "4g", 0.1332, 0.554, 0], ["O", "4g", 0.3493, 0.0498, 0], ["O", "8h", 0.0558, 0.3976, 0.2559], ["O", "8h", 0.1969, 0.9756, 0.2656], ["O", "8h", 0.2129, 0.7226, 0.25], ["S", "4g", 0.0195, 0.1327, 0], ["S", "4g", 0.4822, 0.6536, 0]], "relaxed_in": "r²SCAN", "starting_structure": "a calculated one from the Materials Project"}, "values": {"host_band_gap_eV": 2.34, "stable_charges": null, "transition_levels": [{"charges": "+1/-1", "above_valence_band_eV": null, "below_conduction_band_eV": null}]}, "ground_state": {"method": "r²SCAN", "program": "our DFT code", "energy_above_hull_meV_per_atom": 0, "magnetic_order": "none"}, "notes_on_the_results": {"notes": ["Charges from +3 to −1 were calculated, in a supercell of 120 atoms whose images lie 12.5 Å apart. There, at one mean-value k-point, away from Γ, VASP relaxed 15 defect structures with PBEsol, and then, with r²SCAN, the best at each charge that the defect held. A relaxation stops, often at its first step in the second functional, once it is predicted to gain under 4 meV more in the first or 8 meV in the second, and that gain is counted. One that runs out of steps may have up to 50 meV left. The size correction (after Kumagai and Oba) uses a static permittivity of 17 to 29 by axis. Of two sites it is on the one that is lowest at a charge of +1, by 0.00 eV in PBEsol. Its other charges were started only there, and on another site its levels may differ.", "VASP then ran DD-RSH-CAM on two of the defect's structures and on the perfect cell, with the atoms held. Those are the states that were stable in r²SCAN or might become so, and the hybrid hasn't tested any other charge. The valence-band top is the perfect cell's highest level, moved by r²SCAN's step from its k-point to the true top, and the gap of 2.3 eV is DD-RSH-CAM's by our DFT code. These values leave out spin–orbit coupling, which narrows the ground state's gap by 0.02 eV. DD-RSH-CAM's share of exact exchange falls from 100% at short range to 18% at long range, which is the inverse of the crystal's electronic permittivity, and is half way between at 0.4 Å. Where a band edge is made of d levels whose shell isn't full, DD-RSH-CAM's gap can be far too wide: by 1 to 3 eV in the monoxides from MnO to NiO (Liu et al., 2020, J. Phys.: Condens. Matter 32, 015502). In our tests it is 0.7 eV too wide in TiO₂, whose shell is empty, and in LiCoO₂, whose cobalt has no moment, it is 6.5 eV where HSE06 gives 4.2.", "The study in r²SCAN has these doubts. At a charge of +1, but for the move of the valence-band top to HSE06's, holes are bound hardly more deeply than in the perfect crystal, if at all, and may lie on the host. So that charge isn't counted. A separate search, for the crystal's doping limits, found this defect lower, with a formation energy at the valence-band top of 2.70 eV at a charge of −3, though perhaps on another site. So a stable charge or a level may be missing or wrong here. Whether a charge more positive than 0 is stable isn't known, since that turns on an energy that this method can't give. The hybrid ran only on its structures, so a level beside a charge of +1 isn't settled here either.", "As the Fermi level rises through the gap, the defect's charge seems to go from +1 to −1. (+1/−1) isn't settled: at a charge of 0, not every starting structure settled in the search for a distortion that traps its hole. Whatever that state's energy, the charges +1 and −1 cross 0.86 eV above the valence-band top and 1.48 eV below the conduction-band bottom, so the acceptor level is at least that deep. The charge of +1 may not be stable at all, since the state at a charge of 0 may lie lower.", "Counting from the valence-band top, the study from r²SCAN's energies, in HSE06's gap of 1.8 eV, has (+1/−1) unsettled at 0.72 eV. Not all of that study's levels are settled.", "At a charge of +1, its 7 nearest O (at first 2.47 to 2.68 Å away) move about 0.15 Å outwards. At a charge of −1, its 7 nearest O (at first 2.47 to 2.68 Å away) move about 0.15 Å outwards.", "Not every starting structure settled in the search for a distortion that traps a hole at a charge of −1, so a lower state at a charge of 0 may have been missed."], "on_the_method": {"known_error": "This sort of defect wasn't checked systematically, but donors' levels deeper than 0.1 eV were 0.4 eV from measured ones on average, and anion vacancies' 0.2 eV."}}, "run_times": {"this_property": ["Our DFT code, r²SCAN DFPT permittivity and Born charges with their ground state (60 atoms, 24 k-points, further k-points of its own for the field's response): 3.2 min on 16 vCPUs (AMD EPYC).", "Our DFT code, RPA@r²SCAN dielectric matrix at one q-point with its ground state (60 atoms, 1 k-point, 3,738 empty bands, 100 eV screening cutoff): 4.5 min on 16 vCPUs (AMD EPYC).", "Our DFT code, DD-RSH-CAM single point (60 atoms, 12 k-points): 9.6 min on 32 vCPUs (AMD EPYC).", "Our DFT code, DD-RSH-CAM's screened stand-in single point with band energies (60 atoms, 12 k-points, bands at 2 k-points): 7.3 min on 32 vCPUs (Intel Xeon).", "Our DFT code, r²SCAN single point (60 atoms, 12 k-points): 35 s on 4 vCPUs (AMD EPYC).", "Our DFT code, HSE06 single point with band energies (60 atoms, 12 k-points, bands at 2 k-points): 12 min on 32 vCPUs (AMD EPYC).", "Our DFT code, r²SCAN single point with band energies (60 atoms, 24 k-points, bands at 4 k-points): 19 s on 16 vCPUs (AMD EPYC).", "Our DFT code, r²SCAN DFPT Γ-point phonons, permittivity and Born charges with their ground state (60 atoms, 24 k-points, further k-points of its own for the field's response): 13 min on 16 vCPUs (Intel Xeon).", "pydefect, finite-size charge corrections, 30 runs: 2 to 4 s each on 4 vCPUs, summing to 81 s.", "Its runs, timed or not, include those on the perfect crystal, and the semilocal search for the defect's structures."]}}